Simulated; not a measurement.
{"formula": "Tl2Sc2SnSe6", "space_group": "C2/m", "property": "band gap", "method": {"name": "HSE06, without phonons or spin–orbit coupling, but for the values that name the coupling", "program": "dft", "known_error": "In our tests on 27 semiconductors to which it gave under 1 eV, HSE06 missed the measured gap by 0.2 eV on average."}, "notes": ["HSE06's band edges were sought on its k-mesh, at points where the ground state's bands lie at or near their edges, and where its own levels pointed to a narrower gap. So a place that symmetry doesn't fix is usually taken from those bands, and is only rough.", "The change that spin–orbit coupling makes to the gap is from HSE06 made self-consistent with it.", "In our tests on 16 gaps under 4 eV, HSE06 with the coupling was 0.2 eV narrower than measured on average, and it can be 1 eV narrower in an ionic crystal.", "Coordinates of k are in the reciprocal axes of the conventional cell."], "values": {"band_gap_eV": 0.61, "gap_type": "indirect", "valence_top_at": "near k = (0, 0.17, 0.5)", "conduction_bottom_at": "near k = (0.65, 0, −0.52)", "least_direct_gap_eV": 0.99, "least_direct_gap_at": "zone-boundary point k = (0, 0, 0.5)", "band_gap_with_spin_orbit_eV": 0.55, "least_direct_gap_with_spin_orbit_eV": 0.93}, "structure": {"cell": {"a": 6.732, "b": 11.724, "c": 8.087, "beta": 106.59}, "sites": [["Tl", "4g", 0, 0.168, 0], ["Sc", "4h", 0, 0.3302, 0.5], ["Sn", "2c", 0, 0, 0.5], ["Se", "4i", 0.265, 0, 0.3048], ["Se", "8j", 0.2365, 0.1645, 0.6978]], "relaxed_in": "r²SCAN+rVV10", "starting_structure": "a calculated one from the Alexandria database"}, "ground_state": {"method": "r²SCAN+rVV10", "program": "dft", "energy_above_hull_meV_per_atom": 33, "band_gap_eV": 0.28, "band_gap_with_spin_orbit_eV": 0.22, "magnetic_order": "none"}, "notes_on_the_results": {"notes": ["The coupling changes the ground state's gap by at most a third, and on average narrows its direct gaps by under a third of the least one, so the bands are taken not to be inverted by it."]}, "run_times": {"this_property": ["HSE06 single point with band energies, 6 runs (11 atoms): from 10 s (18 k-points, bands at 5 k-points) to 42 s (30 k-points, bands at 5 k-points) on 16 vCPUs, summing to 3.1 min.", "HSE06+SOC single point with band energies, 2 runs (11 atoms, 30 k-points): 2.1 min (bands at 1 k-point) and 2.7 min (bands at 5 k-points) on 32 vCPUs (Intel Xeon).", "Together these used 3.4 vCPU-hours."]}}